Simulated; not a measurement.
{"property": "capture of carriers at a defect's level", "host": "wurtzite AlN", "formula": "AlN", "space_group": "P6_3mc", "defect": "Ge on a site of Al next to O on a site of N", "symbol": "Ge_Al–O_N", "level": "(-1/-2)", "method": "Every value is calculated by DFT, and not measured, in our plane-wave PAW DFT code. Each is under its method's name: the screened hybrid HSE06; DD-r²SCAN, which is r²SCAN with a share of 1/ε∞ = 0.236 of unscreened exact exchange; the middle-range hybrid HISS; or plain r²SCAN, whose gap is too narrow. The cell has 160 sites, on r²SCAN's lattice, with one mean-value k-point and smooth cutoffs centred on 510 eV (HSE06 and HISS) and 540 eV (DD-r²SCAN and r²SCAN). Each charge's start came from a search of many sites, shapes and spins in r²SCAN and HSE06, on an earlier build. HSE06 relaxed those starts. To find two states that a downhill path joins, one charge's structure is then given the other charge and relaxed. Each method relaxed both states at those spins, and followed each along the line through the minima, with closed shells kept unpolarised. Lower electronic states were searched for at both minima's structures, and not at the other points. The points take a looser SCF tolerance than the default, which moved a test's energy by under 0.2 meV. Where the carrier leaves its orbital on the defect, the difference of the two curves is extended as a straight line. Levels have Kumagai and Oba's correction (Phys. Rev. B 89, 195205), and count from that method's own band edges. The ions beyond the cell are added, as a second vibration that a point charge displaces, to the relaxation energies, Huang–Rhys factors, light, barriers and cross-sections. Cross-sections follow Alkauskas, Yan and Van de Walle (Phys. Rev. B 90, 075202), on each method's anharmonic curves. All take HSE06's electron–phonon coupling with the bands within 26 meV of the edge, uncorrected for the cell's charge, and a point charge's Sommerfeld factor at HSE06's harmonic mean mass. That analysis is by our own code. There is no spin–orbit coupling, dispersion term, vibrational entropy or narrowing of the gap by vibrations.", "lab_check": {"result": "This kind missed most of the marks that were set before it was compared with measurements. Only its levels passed. The figures are HSE06's, mostly for Si, Ge and GaN, and no gate oxide or silicon nitride was checked.", "levels": "Passed in HSE06 and DD-r²SCAN, and missed in the other two. 55 of 57 were found, and missed by 0.13 eV on average (10% of the gap), and by up to 0.67. DD-r²SCAN's missed by 0.13, HISS's by 0.18 and r²SCAN's by 0.28. Differences within a host missed by 0.14 eV, which is 90% of their mean size, though those over 0.2 eV had the right sign in 93% of pairs. The only three in oxides (Ga₂O₃ and ZnO) were all about 0.4 eV too shallow (34 to 71% of their depth). HSE06's gaps of GaN and AlN are 8% too narrow, and the other hybrids' 5 to 16% too wide. Oxides' gaps may be further off.", "relaxation_energies": "Missed. 20 were too large by 0.17 eV on average (53% of the measured mean), as an offset and not a factor, and the other hybrids' were larger still. In GaN about 0.07 eV of that comes from how the measured ones are defined. Changes within a host were good to 28%, and those over 0.1 eV had the right sign in 96% of pairs. Ten phonon energies were 37% too low, largely as they leave out the ions beyond the cell.", "light": "Missed. All 16 energies were too low, by 0.45 eV on average (17%; DD-r²SCAN's missed by 12% and HISS's by 11%) and by up to 1.3 in ZnO, though changes over 0.2 eV within a host all had the right sign. Ten widths in GaN were within 11% on average, but their order was unreliable.", "cross_sections": "Missed badly. 30 of 44 got a value. The 16 that release under three times their relaxation energy were off by a median factor of 10, and by up to 10⁵. The other 14 were off by a median factor of about 6,000, and by up to 10¹⁰ or more, nearly all too low, as were all 7 at attractive centres.", "barriers": "Missed. The cross-sections' own had a value for only 11, which missed by 0.02 eV on average, or as much as their size. Of the 16 classical barriers on the curves, 8 were under 0.1 eV, and the rest were 0.12 to 2.3 eV. So a high barrier or a small cross-section here doesn't show that the real capture is slow."}, "known_error": "A random sample, of 69 levels of 25 defects, was repeated in HSE06 in a cell about twice as large, at one k-point. In gaps over 2 eV the levels moved by 0.3% of the gap on average, the relaxation energies by 1.5% of their mean and the barriers by 5% of theirs. In narrower gaps those were 1.3%, 7% and 27%, the last mostly in a few cases. Cross-sections typically moved under twofold, but at worst by over 10⁵ (in Ge). By the later, fuller set of those repeats, about one in nine distances between the minima, and one in seven Huang–Rhys factors, moved by 10% or more. Searching 26 crossings in all coordinates changed their barriers by about 20% of their mean, and lowered 5 by over 0.1 eV. In a small cell, VASP's HSE06 repeated 172 sums of the two relaxation energies to 0.3% of their mean in the wider gaps, and to 0.5% in the narrower. In one more it ended in another electronic state, and was 55% higher. A barrier that rests on an extended curve is rough. Searching 61 defects again, with three times the random moves, found a lower state at 7 of their 183 stable charges (4%).", "definitions": "Q is the mass-weighted distance along the straight line from the higher charge's minimum (x = 0) to the lower's (x = 1). A charge's relaxation energy is its energy at the other's structure above its own minimum. Its phonon energy is from the cell's curvature along Q about that minimum, and its Huang–Rhys factor counts the phonons in its relaxation. A barrier on the curves is the least classical energy at which the two states meet, with the carrier at its band's edge. Tunnelling or a crossing off the line can make a real activation energy far lower, and a repulsive centre's field adds to it. Marcus's is (released − λ)²/4λ, for the mean relaxation energy λ, where the two are within twofold. A capture is inverted if it releases more than the final charge's relaxation energy. Light's energies are vertical ones, between the level and that band's edge. They're given where they lie in the gap and both charges keep the carrier on the defect, and don't show that it glows. A width is at half height, for a Gaussian. It takes one vibration along the line for all those in the cell, and so is narrower than they would give wherever soft and stiff ones both take part. A cross-section is for direct capture by many phonons alone, into one final structure, and is the coefficient over √(3kT/m), with the density-of-states mass. It leaves out capture through excited or hydrogen-like states, other vibrations, Auger capture and light, so a real one can be far larger. The carrier is taken to be in its band, though many oxides trap holes by themselves. A host's atom between the sites, with an empty site beside it, has sometimes just swung aside by about 1 Å, with its bonds whole. A small v is a vacancy.", "notes_with_values_in_HSE06_unless_they_name_another_method": ["Some of these results are doubtful; see the notes after them."], "band_gap_eV": {"HSE06": 5.59, "DD-r²SCAN": 6.65, "HISS": 6.62, "r²SCAN": 4.91}, "level_above_valence_band_eV": {"HSE06": 5.41, "DD-r²SCAN": 6.01, "HISS": 5.95, "r²SCAN": 4.9}, "distance_between_the_minima_u½Å": {"HSE06": 2.13, "DD-r²SCAN": 2.03, "HISS": 2.0, "r²SCAN": 2.1}, "longest_move_of_an_atom_Å": {"HSE06": 0.3, "DD-r²SCAN": 0.28, "HISS": 0.28, "r²SCAN": 0.29}, "part_of_each_relaxation_energy_from_ions_beyond_the_cell_eV": 0.2, "states": [{"charge": -1, "net_spin_μB": 1, "structure_in_HSE06": "One Ge lies 0.34 Å from a 4-fold site of Al, with 3 N at 1.98 to 2.34 Å. One O lies 0.89 Å from a 4-fold site of N, with 3 Al at 1.77 to 1.84 Å. Those two atoms are 2.59 Å apart.", "relaxation_energy_eV": {"HSE06": 0.98, "DD-r²SCAN": 1.01, "HISS": 1.03, "r²SCAN": 0.96}, "phonon_energy_meV": {"HSE06": 38, "DD-r²SCAN": 41, "HISS": 42, "r²SCAN": 38}, "Huang_Rhys_factor": {"HSE06": 22.0, "DD-r²SCAN": 21.0, "HISS": 21.0, "r²SCAN": 22.0}}, {"charge": -2, "net_spin_μB": 0, "structure_in_HSE06": "One Ge lies 0.49 Å from a 4-fold site of Al, with 2 N at 2.01 to 2.06 Å, 1 O at 2.54 Å and 1 Al at 2.57 Å. One O lies 0.92 Å from a 4-fold site of N, with 3 Al at 1.76 to 1.87 Å. Those two atoms are 2.54 Å apart.", "relaxation_energy_eV": {"HSE06": 1.0, "DD-r²SCAN": 1.03, "HISS": 1.05, "r²SCAN": 0.97}, "phonon_energy_meV": {"HSE06": 39, "DD-r²SCAN": 41, "HISS": 42, "r²SCAN": 40}, "Huang_Rhys_factor": {"HSE06": 22.0, "DD-r²SCAN": 22.0, "HISS": 22.0, "r²SCAN": 21.0}}], "electron_capture": {"reaction": "Ge_Al–O_N(-1) + e⁻ → Ge_Al–O_N(-2)", "centre": "repulsive", "energy_released_eV": {"HSE06": 0.18, "DD-r²SCAN": 0.64, "HISS": 0.67, "r²SCAN": 0.0}, "barrier_on_the_curves_eV": {"DD-r²SCAN": 0.04, "HISS": 0.03}, "Marcus's_barrier_eV": {"HSE06": 0.17, "DD-r²SCAN": 0.04, "HISS": 0.03, "r²SCAN": 0.24}, "absorbed_light_that_frees_the_carrier_eV": {"HSE06": 1.16, "DD-r²SCAN": 1.65, "HISS": 1.7, "r²SCAN": 0.96}, "doubts_on_the_cross_section": "With the coupling at Ge_Al–O_N(-1) instead, HSE06 gives 2.1e-19 cm².", "direct_multiphonon_cross_section_at_300_K_cm²": {"HSE06": 1.5e-22, "DD-r²SCAN": 2.6e-20, "HISS": 2.8e-20, "r²SCAN": 6.8e-24}, "its_range_among_the_hybrids_in_decades": 2.3, "in_HSE06": {"coupling_eV_per_u½Å": 0.0017, "coupling_taken_at": "Ge_Al–O_N(-2)", "Sommerfeld_factor_at_300_K": 0.0077, "coefficient_at_300_K_cm³_per_s": 3.3e-15, "cross_section_cm²": {"150 K": 2.4e-24, "450 K": 1.2e-21}, "its_activation_energy_near_300_K_eV": 0.14}}, "hole_capture": {"reaction": "Ge_Al–O_N(-2) + h⁺ → Ge_Al–O_N(-1)", "centre": "attractive", "energy_released_eV": {"HSE06": 5.41, "DD-r²SCAN": 6.01, "HISS": 5.95, "r²SCAN": 4.9}, "barrier_on_the_curves_eV": {"HSE06": "over 2.5", "DD-r²SCAN": "over 2.5", "HISS": "over 2.5", "r²SCAN": "over 2.5"}, "Marcus's_barrier_eV": {"HSE06": "over 2.5", "DD-r²SCAN": "over 2.5", "HISS": "over 2.5", "r²SCAN": "over 2.5"}, "emitted_light_eV": {"HSE06": 4.43, "DD-r²SCAN": 5.0, "HISS": 4.92, "r²SCAN": 3.94}, "its_width_at_0_K_eV": {"HSE06": 0.53, "DD-r²SCAN": 0.54, "HISS": 0.55, "r²SCAN": 0.52}, "doubts_on_the_cross_section": "In HSE06 the capture releases over three times its relaxation energy, where one vibration gives far too little, and other routes usually take over. An attractive centre often captures much faster through its hydrogen-like states.", "direct_multiphonon_cross_section_at_300_K_cm²": {"HSE06": "under 1e-24", "DD-r²SCAN": "under 1e-24", "HISS": "under 1e-24", "r²SCAN": "under 1e-24"}, "in_HSE06": {"coupling_eV_per_u½Å": 0.016, "coupling_taken_at": "Ge_Al–O_N(-1)", "Sommerfeld_factor_at_300_K": 32.0}}, "agreement_between_methods": {"the_level_lies": {"in the gap's upper half": "HSE06, DD-r²SCAN, HISS and r²SCAN"}, "the_lower_barrier_on_the_curves_is": {"the electron's": "HSE06, DD-r²SCAN, HISS and r²SCAN"}, "the_electron's_capture_is": {"not inverted": "HSE06, DD-r²SCAN, HISS and r²SCAN"}, "the_hole's_capture_is": {"inverted": "HSE06, DD-r²SCAN, HISS and r²SCAN"}, "range_of_λ_among_the_hybrids_as_percent_of_its_mean": 4}, "atoms_in_HSE06": {"orbital_that_takes_the_carrier": "By Löwdin's projections at x = 0.5 and one k-point, which can make like atoms differ, it has 42% on Ge1 (mostly p), 14% on N3 (mostly p) and 9% on Al3 (mostly p), and 3% on the half of the atoms that is furthest from the defect.", "bonds_and_near_distances_that_change_most_Å_from_-1_to_-2": ["N3–Ge1 2.337 → 2.775", "Al3–Ge1 2.768 → 2.571", "Al5–N3 1.841 → 1.778", "N4–Al3 1.959 → 2.013", "N3–Al6 1.815 → 1.765", "Al4–N3 1.838 → 1.789"], "columns": "atom | place at x = 0, in Å from the defect's middle | move to x = 1, in Å | moments at x = 0 and 1, in μB | Bader charges likewise", "nearest_atoms": ["Ge1 | -1.03 0.52 0.59 | 0.09 -0.12 0.05 | 0.31 0.00 | 0.53 -0.09", "O1 | 1.03 -0.52 -0.59 | 0.01 -0.02 -0.03 | 0.02 0.00 | -1.78 -1.78", "Al1 | 0.45 -0.18 -2.23 | -0.01 0.01 -0.01 | 0.01 0.00 | 2.50 2.50", "Al2 | 1.92 0.74 0.37 | -0.07 0.02 -0.01 | 0.04 0.00 | 2.48 2.47", "Al3 | 0.33 -1.89 0.41 | -0.06 0.03 0.04 | 0.10 0.00 | 2.46 2.45", "N1 | -1.28 0.78 2.53 | 0.01 -0.03 0.07 | 0.02 0.00 | -2.30 -2.32", "N2 | -2.80 -0.10 -0.17 | 0.02 0.01 -0.01 | 0.03 0.00 | -2.28 -2.29", "N3 | -1.26 2.70 -0.21 | -0.01 0.28 -0.12 | 0.12 0.00 | -2.33 -2.42", "N4 | 1.92 -2.89 -0.14 | -0.01 0.01 0.02 | 0.00 0.00 | -2.46 -2.46", "Al4 | 0.32 3.41 0.41 | -0.02 -0.01 -0.02 | 0.02 0.00 | 2.48 2.48", "N5 | 0.38 -1.95 2.34 | 0.01 -0.05 0.06 | 0.03 0.00 | -2.50 -2.50", "Al5 | -1.20 2.56 -2.04 | 0.00 0.04 -0.03 | 0.01 0.00 | 2.48 2.48", "Al6 | -2.78 3.48 0.42 | -0.01 0.04 -0.02 | 0.01 0.00 | 2.48 2.48"]}, "curves_in_HSE06": {"columns": "x | Q in u½Å | the cell's energy in eV above its own minimum, of Ge_Al–O_N(-1) | of Ge_Al–O_N(-2). Brackets mark a point that the curve leaves out, as one charge's electrons are changing their state there or before it, and a dash one that wasn't obtained.", "points": ["-1.71 | -3.63 | 3.042 | –", "-1.30 | -2.76 | 1.430 | –", "-0.87 | -1.85 | 0.609 | (2.093)", "-0.42 | -0.89 | 0.140 | (1.482)", "0.00 | 0.00 | 0.000 | 0.805", "0.25 | 0.53 | 0.050 | 0.464", "0.50 | 1.06 | 0.198 | 0.209", "0.75 | 1.60 | 0.444 | 0.053", "1.00 | 2.13 | 0.783 | 0.000", "1.41 | 3.00 | 1.529 | 0.140", "1.84 | 3.92 | 2.580 | 0.599", "2.29 | 4.87 | 3.927 | 1.402", "2.76 | 5.86 | 5.629 | 2.609"]}, "host_crystal": {"primitive_cell_Å": ["3.1071 0.0000 0.0000", "-1.5536 2.6908 0.0000", "0.0000 0.0000 4.9789"], "supercell_matrix": [[-4, 0, 0], [1, -2, 2], [2, 5, 0]], "nearest_image_Å": 12.4, "means_over_directions_in_r²SCAN": {"optical_permittivity": 4.24, "static_permittivity": 8.23, "mean_longitudinal_optical_phonon_meV": 113}, "masses_of_one_band_and_valley_in_HSE06": {"electron": {"density_of_states": 0.3, "harmonic_mean": 0.3}, "hole": {"density_of_states": 1.6, "harmonic_mean": 0.64}}}, "notes_on_the_results": {"notes_with_values_in_HSE06_unless_they_name_another_method": ["Ge_Al–O_N(-1) is never the lowest charge (a negative U), by at least 0.14 eV: 0 and -2 are equal at 5.34 eV from the valence band's edge.", "This Ge_Al–O_N(-2) lies 0.21 eV above the lowest that was found at that charge, and so is metastable. The level between the two charges' lowest states is at 5.20 eV from the valence band's edge."]}, "run_times": ["HSE06 relaxation and search for lower electronic states in our DFT code, 4 runs (160 atoms): 17 to 21 s each on one H100.", "HSE06 in our DFT code: both charges' relaxations, the points of both curves, and the searches for lower electronic states (160 atoms): 125 s on one H100.", "HSE06 relaxation of the perfect supercell, and band edges in the primitive cell, in our DFT code (160 atoms): 10 s on one H200.", "HSE06 electron–phonon couplings with the band edges in our DFT code (160 atoms): 90 s on one H100.", "DD-r²SCAN in our DFT code: both charges' relaxations, the points of both curves, and the searches for lower electronic states (160 atoms): 171 s on one H100.", "DD-r²SCAN relaxation of the perfect supercell, and band edges in the primitive cell, in our DFT code (160 atoms): 15 s on one H200.", "HISS in our DFT code: both charges' relaxations, the points of both curves, and the searches for lower electronic states (160 atoms): 173 s on one H100.", "HISS relaxation of the perfect supercell, and band edges in the primitive cell, in our DFT code (160 atoms): 26 s on one H200.", "r²SCAN in our DFT code: both charges' relaxations, the points of both curves, and the searches for lower electronic states (160 atoms): 721 s on 32 vCPUs (AMD EPYC 9755).", "r²SCAN relaxation of the perfect supercell, and band edges in the primitive cell, in our DFT code (160 atoms): 20 s on one H200."]}